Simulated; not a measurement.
{"formula": "C12H15NO2", "space_group": "P2_1", "property": "band gap", "method": {"name": "HSE06, without phonons or spin–orbit coupling, but for the values that name the coupling", "program": "dft", "known_error": "In our tests on crystals of molecules or rare-gas atoms, HSE06's gap was 2 to 4.6 eV narrower than our G₀W₀'s and 3.8 narrower than one measured band gap, though 0.3 above one edge of absorption."}, "notes": ["Coordinates of k are in the reciprocal axes of the conventional cell."], "structure": {"cell": {"a": 6.055, "b": 7.269, "c": 11.166, "beta": 97.67}, "sites": [["C", "2a", 0.0077, 0, 0.4981], ["C", "2a", 0.0673, 0.0985, 0.3007], ["C", "2a", 0.0748, 0.5282, 0.6227], ["C", "2a", 0.0618, 0.6195, 0.1692], ["C", "2a", 0.1005, 0.5111, 0.0571], ["C", "2a", 0.2016, 0.6631, 0.8715], ["C", "2a", 0.2279, 0.0418, 0.5418], ["C", "2a", 0.2864, 0.1446, 0.3428], ["C", "2a", 0.2831, 0.6672, 0.2447], ["C", "2a", 0.3662, 0.1156, 0.4641], ["C", "2a", 0.4364, 0.7679, 0.1685], ["C", "2a", 0.4663, 0.6578, 0.0557], ["H", "2a", 0.0305, 0.2455, 0.8581], ["H", "2a", 0.0422, 0.0367, 0.7786], ["H", "2a", 0.0548, 0.9828, 1.0006], ["H", "2a", 0.1006, 0.4409, 0.4422], ["H", "2a", 0.1791, 0.3793, 0.0851], ["H", "2a", 0.2456, 0.4941, 0.6565], ["H", "2a", 0.2551, 0.7502, 0.3228], ["H", "2a", 0.2908, 0.0136, 0.6354], ["H", "2a", 0.3944, 0.1969, 0.2807], ["H", "2a", 0.3635, 0.539, 0.2791], ["H", "2a", 0.3682, 0.904, 0.1428], ["H", "2a", 0.3995, 0.2892, 0.7793], ["H", "2a", 0.4466, 0.029, 0.9174], ["H", "2a", 0.4384, 0.233, 1.0044], ["H", "2a", 0.5378, 0.1502, 0.4968], ["O", "2a", 0.0081, 0.1065, 0.1762], ["O", "2a", 0.3217, 0.7533, 0.8143], ["N", "2a", 0.2505, 0.6107, 0.9876]], "relaxed_in": "r²SCAN+rVV10", "starting_structure": "a measured one from the Crystallography Open Database"}, "values": {"band_gap_eV": 5.28, "gap_type": "direct", "valence_top_at": "zone-boundary point k = (0.5, 0, 0)", "conduction_bottom_at": "zone-boundary point k = (0.5, 0, 0)", "least_direct_gap_eV": 5.28, "band_gap_with_spin_orbit_eV": 5.28}, "ground_state": {"method": "r²SCAN+rVV10", "program": "dft", "energy_above_hull_meV_per_atom": 141, "band_gap_eV": 4.45, "magnetic_order": "none"}, "notes_on_the_results": {"notes": ["The valence bands are as high at the zone-boundary point k = (0.5, 0, −0.5), to within 0.01 eV.", "Spin–orbit coupling doesn't change the gap in r²SCAN on this structure, and so is taken not to change HSE06's.", "The remaining notes are on the crystal's structure and ground state.", "Its volume ends 9% smaller than in the measured structure from which it began. The calculation leaves out thermal and zero-point expansion."]}, "run_times": {"this_property": ["HSE06 single point with band energies (60 atoms, 12 k-points, bands at 6 k-points): 55 s on 16 vCPUs (Intel Xeon).", "r²SCAN single point, 2 runs (60 atoms): 8 s (24 k-points) and 23 s (90 k-points) on 16 vCPUs.", "r²SCAN single point with band energies, 2 runs (60 atoms, 24 k-points): 14 s (bands at 23 k-points) and 45 s (bands at 76 k-points) on 16 vCPUs.", "r²SCAN+SOC single point with band energies (60 atoms, 24 k-points, with a search for the band edges over many further k-points): 3.2 min on 16 vCPUs (Intel Xeon).", "Together these used 90 vCPU-minutes.", "Of these, the runs added for a study of the band edges with spin–orbit coupling (methods run: r²SCAN, r²SCAN+SOC) used 75 vCPU-minutes.", "A calculation may also rest on runs that weren't added for it."]}}